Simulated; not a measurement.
{"formula": "C4HN7O3", "space_group": "P2_1/c", "property": "band gap", "method": {"name": "HSE06, without phonons or spin–orbit coupling, but for the values that name the coupling", "program": "dft", "known_error": ""}, "notes": ["HSE06's band edges were sought on its k-mesh, at points where the ground state's bands lie at or near their edges, and where its own levels pointed to a narrower gap. So a place that symmetry doesn't fix is usually taken from those bands, and is only rough.", "Coordinates of k are in the reciprocal axes of the conventional cell."], "structure": {"cell": {"a": 9.317, "b": 5.114, "c": 16.925, "beta": 117}, "sites": [["C", "4e", 0.077, 0.0808, 0.1465], ["C", "4e", 0.0806, 0.586, 0.3563], ["C", "4e", 0.2105, 0.0867, 0.9051], ["C", "4e", 0.2255, 0.1995, 0.4597], ["H", "4e", 0.2509, 0.7489, 0.5708], ["O", "4e", 0.2485, 0.5975, 0.6063], ["O", "4e", 0.2779, 0.712, 0.3321], ["O", "4e", 0.469, 0.0923, 0.9128], ["N", "4e", 0.0982, 0.8975, 0.1005], ["N", "4e", 0.1226, 0.7593, 0.314], ["N", "4e", 0.1821, 0.272, 0.1999], ["N", "4e", 0.2421, 0.0197, 0.5042], ["N", "4e", 0.3113, 0.1843, 0.6977], ["N", "4e", 0.3344, 0.0137, 0.8902], ["N", "4e", 0.4307, 0.1095, 0.7055]], "relaxed_in": "r²SCAN+rVV10", "starting_structure": "a measured one from the Crystallography Open Database"}, "values": {"band_gap_eV": 3.25, "gap_type": "indirect", "valence_top_at": "near k = (0, 0.4, 0)", "conduction_bottom_at": "Γ", "least_direct_gap_eV": 3.41, "least_direct_gap_at": "near k = (0, 0.23, 0)", "band_gap_with_spin_orbit_eV": 3.25}, "ground_state": {"method": "r²SCAN+rVV10", "program": "dft", "energy_above_hull_meV_per_atom": 774, "band_gap_eV": 2.38, "magnetic_order": "none"}, "notes_on_the_results": {"notes": ["Spin–orbit coupling doesn't change the gap in r²SCAN on this structure, and so is taken not to change HSE06's.", "The remaining notes are on the crystal's structure and ground state.", "Its volume ends 7% smaller than in the measured structure from which it began. The calculation leaves out thermal and zero-point expansion."]}, "run_times": {"this_property": ["HSE06 single point with band energies (60 atoms, 18 k-points, bands at 9 k-points): 76 s on 32 vCPUs (Intel Xeon).", "r²SCAN single point, 2 runs (60 atoms): 9 s (16 k-points) and 22 s (60 k-points) on 16 vCPUs (Intel Xeon).", "r²SCAN single point with band energies, 2 runs (60 atoms, 16 k-points): 18 s (bands at 31 k-points) and 36 s (bands at 43 k-points) on 16 vCPUs (Intel Xeon).", "r²SCAN+SOC single point with band energies (60 atoms, 16 k-points, with a search for the band edges over many further k-points): 33 s on 16 vCPUs (Intel Xeon).", "Together these used 72 vCPU-minutes.", "Of these, the runs added for a study of the band edges with spin–orbit coupling (methods run: r²SCAN, r²SCAN+SOC) used 31 vCPU-minutes.", "A calculation may also rest on runs that weren't added for it."]}}